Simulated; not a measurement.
{"film": "amorphous In–Ga–Zn oxide (In:Ga:Zn = 3:1:2)", "defect": "one added H", "method": "Plane-wave PAW DFT in VASP 6.6.1, with the potentials In_d, Ga_d_GW, Zn, O and H, at 450 eV, in a periodic amorphous cell of about 72 metal atoms, made self-consistent at the one k-point (¼, ¼, ¼). Each run begins with a rough one in PBEsol, which in a charged cell gives a BRMIX warning, as it starts from neutral atoms. Every run is a single point at a structure that r²SCAN relaxed in our DFT code, in a cell that a learned potential had quenched. A defect's structure is a minimum from a search about one site. It needn't be the lowest there, nor its charge the stable one. The cell has one defect for about 100 O, and a uniform background cancels any charge. Its O are matched to the perfect film's by the least movement, which also names any vacant site, and a distance from the defect is from the nearest of that site and its H. r²SCAN and LAK are meta-GGAs, and HSE06 is a screened hybrid. A quadrupole coupling, as NMR sees it, is C_Q = eQV_zz/h, where V_zz is the largest principal value in size of the electric field gradient at the nucleus, with the atoms at rest and no spin. η is that tensor's asymmetry, from 0 to 1, and near 1 the sign of C_Q means little. Q is 2.85783 for ²H, −25.58 for ¹⁷O, 772 for ¹¹⁵In, 107 for ⁷¹Ga and 122 for ⁶⁷Zn, in mb (Pyykkö, Mol. Phys. 116, 1328, 2018), the last good to 8%. The cores are frozen, so their polarisation is left out. The atoms described are any H, any hydroxyl's O, the nearest metal to any H on metal and, where electrons are trapped, the nearby metal or pair of metals whose spheres gain most s electrons in r²SCAN. Beside an H, those must also match the metals that hold the electrons in our DFT code. If that leaves no O or no metal, the most changed one is added, which is that within 4 Å whose 1s level the defect moves most, up or down. In, Ga and Zn count as bonded to O within 2.65, 2.35 and 2.5 Å, and to H within 2.45, 2.2 and 2.25, and H to O within 1.3.", "film's_making": "The film is modelled by 7 cubic, periodic and stoichiometric cells of 168 atoms, with no surface and no hydrogen of their own. A learned potential cooled each from a melt, at 10 K/ps from 1,900 to 700 K, at no pressure. 1 more of this film's cells was dropped for beginning to crystallise. r²SCAN relaxed the cells to zero pressure, though a cube keeps a shear stress of about 1 GPa, and aged them: it put a vacancy (neutral, and +2) or a proton at each O, or a hydride beside each metal atom, relaxed, undid that and relaxed again, and kept any form that was over 0.04 eV lower with no O–O or metal–metal bond. A wider search can still find lower ones. A sputtered or ALD film isn't made so, and its structure may differ.", "known_errors": "Against PySCF's r²SCAN with all electrons in 11 small molecules, the gradients at In, Ga and Zn were on average 10 to 12% too small with the usual potentials, and 2 to 4% with semicore ones, which free the next s and p shells. With either they were about 4% too small at O, and 3% too large at H. In four cells of amorphous InGaZnO₄, semicore potentials raised In's by 10%, Ga's by 9% and Zn's by 4%. No value here is corrected for that. In five defects' cells with the usual potentials, a cutoff of 600 eV or four k-points moved an element's in r²SCAN by under 1% on average. No larger cell was tried, and no second code has repeated a film.", "lab_check": "Against seven measured couplings of Zn, Ga and O in crystalline oxides and hydroxides, r²SCAN's median miss was 20%, which misses our bar of 15%, LAK's 20% and HSE06's 18%. r²SCAN's were 20 to 26% too small at three Ga, 43% at the one Zn, and up to 17% too large at three O. With semicore potentials, which we tried afterwards, its median miss was 18%. We found none at In or H, or in a film.", "series": "Quadrupole couplings: added H atoms in amorphous In–Ga–Zn oxide (In:Ga:Zn = 3:1:2)", "cell": {"name": "cell 4, site 73", "atoms_with_no_defect": "In36 Ga12 Zn24 O96", "side_Å": 12.93, "film's_density_g/cm³": 6.19}, "charge": "−1", "hydrogen_is": "H on metal", "atoms_within_4_Å_of_the_defect_or_described_below,_by_their_numbers_in_this_cell,_xyz_in_Å": "H 168: 0.00 0.00 0.00; Ga 47: -1.29 1.16 0.34; In 24: -0.25 -1.77 0.39; O 104: 0.25 1.53 1.68; O 154: -1.94 0.68 -1.39; O 77: 0.57 -1.79 -1.71; O 132: -2.09 0.35 1.82; O 151: 2.49 1.15 -0.83; Zn 61: 2.22 -0.58 -1.83; O 138: 0.14 -1.54 2.52; In 28: 2.20 1.65 1.16; O 73: -2.32 -2.00 0.35; In 6: -0.71 -0.59 -3.13; O 91: -1.45 3.04 0.30; In 15: -0.47 0.43 3.37; O 141: 1.12 0.45 -3.24; In 32: 1.54 2.31 -2.36; O 142: 0.43 -3.67 0.41; O 94: 3.23 -0.17 1.94; In 3: -3.42 -1.12 -1.28; O 158: 3.30 -1.87 -0.84; Ga 45: -3.22 -1.12 1.88", "about_this_form": ["The perfect film here is a lower form of the cell, to which the search for this defect led.", "This form came from a search for H on metal, which usually isn't the lowest at this charge: in r²SCAN a hydroxyl beside a metal–metal bond is often lower."], "nuclei": [{"nucleus": "²H of atom 168", "is": "an H on metal", "neighbours_(and_how_many_O_each_metal_has)": "Ga at 1.77 Å (4 O), In at 1.83 Å (4 O); nearest O at 2.29 and 2.48 Å", "C_Q_MHz": {"r²SCAN": 0.054, "LAK": 0.056, "HSE06": 0.056}, "η": {"r²SCAN": 0.49, "LAK": 0.49, "HSE06": 0.52}}, {"nucleus": "¹⁷O of atom 104", "is": "the most changed O within 4 Å", "neighbours_(and_how_many_O_each_metal_has)": "In at 2.03 Å (5 O), Ga at 2.08 Å (4 O), In at 2.14 Å (6 O), In at 2.19 Å (6 O); H at 2.29 Å", "from_the_defect_Å": 2.29, "in_the_perfect_film": "Ga at 2.00 Å (4 O), In at 2.11 Å (5 O), In at 2.35 Å (5 O), In at 2.38 Å (6 O)", "moved_from_there_Å": 1.15, "in_the_perfect_film_in_r²SCAN": {"C_Q_MHz": -3.59, "η": 0.74}, "C_Q_MHz": {"r²SCAN": -2.63, "LAK": -2.53, "HSE06": -2.72}, "η": {"r²SCAN": 0.48, "LAK": 0.49, "HSE06": 0.45}}, {"nucleus": "⁷¹Ga of atom 47", "is": "the nearest metal to an H on metal", "neighbours": "O at 1.87, 1.88, 1.91 and 2.08 Å; H at 1.77 Å; nearest metal In at 3.11 Å", "from_the_defect_Å": 1.77, "in_the_perfect_film": "O at 1.85, 1.86, 1.86 and 2.00 Å; nearest metal In at 3.22 Å", "moved_from_there_Å": 0.33, "in_the_perfect_film_in_r²SCAN": {"C_Q_MHz": 22.6, "η": 0.34}, "C_Q_MHz": {"r²SCAN": 18.8, "LAK": 18.9, "HSE06": 19.8}, "η": {"r²SCAN": 0.28, "LAK": 0.28, "HSE06": 0.28}}], "other_atoms_within_4_Å": {"columns": "the atom (and its neighbours), its distance from the defect in Å, C_Q in MHz in the perfect film in r²SCAN, the same here in r²SCAN, LAK and HSE06, and η here in r²SCAN", "rows": ["In 24 (4 O and 1 H, was 5 O) 1.83 126 -264 -265 -279 0.34", "O 154 (In3Ga) 2.48 -2.99 -2.34 -2.25 -2.37 0.35", "O 77 (In3Zn) 2.54 2.75 2.18 1.96 2.35 0.69", "O 132 (InGa2) 2.80 5.53 5.19 4.89 5.36 0.68", "O 151 (In3Zn) 2.86 1.32 1.50 1.42 1.54 0.49", "Zn 61 (5 O) 2.94 -15.8 19.4 19.6 19.5 0.96", "O 138 (In4) 2.96 1.25 1.29 1.23 1.34 0.77", "In 28 (5 O) 2.99 151 -281 -279 -297 0.43", "O 73 (In2GaZn) 3.09 -2.01 -1.52 -1.41 -1.62 0.84", "In 6 (6 O) 3.26 -338 336 333 354 0.94", "O 91 (In2GaZn) 3.38 3.78 3.20 3.10 3.24 0.71", "In 15 (6 O) 3.43 -124 -126 -126 -133 0.81", "O 141 (In3Zn) 3.46 3.45 3.36 3.18 3.52 0.70", "In 32 (5 O) 3.64 298 292 289 308 0.10", "O 142 (In3) 3.72 3.60 3.20 2.89 3.45 0.90", "O 94 (In3Zn) 3.77 -1.12 -1.14 -1.18 -1.18 0.68", "In 3 (6 O) 3.82 194 182 179 191 0.85", "O 158 (In2Zn2) 3.89 1.97 2.15 2.03 2.27 0.39", "Ga 45 (5 O) 3.89 -4.3 4.1 4.0 4.1 0.78"]}, "run_times": ["r²SCAN ground state, with core levels and field gradients, in VASP, 2 runs (168 to 169 atoms): 421 to 818 s each on 16 vCPUs (AMD EPYC, Intel Xeon).", "LAK ground state, with core levels and field gradients, in VASP (169 atoms): 629 s on 16 vCPUs (AMD EPYC).", "HSE06 ground state, with core levels and field gradients, in VASP (169 atoms): 3,375 s on 16 vCPUs (AMD EPYC)."]}